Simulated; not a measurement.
{"formula": "ZnSe0.109S0.891", "space_group": "F-43m", "property": "random alloy", "of": {"alloy": "ZnSe1-xSx", "x": 0.891}, "method": {"name": "r²SCAN on a special quasirandom cell of 110 atoms, at 0 K and without the entropy of mixing; the gap is HSE06's without spin–orbit coupling, self-consistent on one k-point, plus what a dense mesh adds in the end members, and with degenerate band edges averaged", "program": "The DFT code, and icet 4.0 for the arrangement", "known_error": "In our tests on 14 alloys of tetrahedral semiconductors, the gap (with spin–orbit coupling, where that was calculated) was on average 0.2 eV narrower than the measured one (mostly at low temperature); outside the nitrides the bowing was on average 0.1 eV off, and usually too small; and six alloys' interaction parameters lay on average 0.03 eV from those fitted to phase diagrams, usually above."}, "notes": ["The distances are means over each shared site's 4 nearest atoms.", "The formation energy is relative to hcp Zn, orthorhombic S₈ and trigonal Se.", "Our list of phases has no other structure of this formula, so none was compared."], "values": {"band_gap_eV": 3.22, "band_gap_with_spin_orbit_eV": 3.18, "gap_type": "direct", "valence_top_at": "Γ", "conduction_bottom_at": "Γ", "bowing_at_this_x_eV": 0.5, "bowing_with_spin_orbit_eV": 0.59, "end_members_gaps_in_this_structure_eV": {"ZnSe": 2.42, "ZnS": 3.38}, "mixing_energy_meV_per_atom": 3.2, "interaction_parameter_eV_per_shared_site": 0.067, "formation_energy_eV_per_atom": -0.964, "density_g_per_cm3": 4.28, "volume_Å3_per_atom": 19.89, "volume_above_vegards_law_percent": -0.1, "mean_nearest_neighbour_distances_Å": {"Zn–Se": 2.43, "Zn–S": 2.34}}, "structure": {"cell": {"a": 5.419}, "sites": [["Zn", "4a", 0, 0, 0], [{"Se": 0.109, "S": 0.891}, "4c", 0.25, 0.25, 0.25]], "relaxed_in": "r²SCAN", "starting_structure": "one between the relaxed ZnSe and ZnS, both begun in the structure of ZnSe, which is a measured one from the Crystallography Open Database"}, "ground_state": {"method": "r²SCAN", "program": "dft", "energy_above_hull_meV_per_atom": 3}, "notes_on_the_results": {"notes": ["The gap with spin–orbit coupling is HSE06's, less the 0.04 eV that the coupling takes from r²SCAN's gap in this cell.", "The structure is the supercell's average, in ZnSe's symmetry, and the atoms lie up to 0.12 Å from its sites. A learned potential took the relaxation's first steps, and DFT finished it."]}, "run_times": {"this_property": ["r²SCAN single point, 6 runs (2 atoms): from 1 s (9×9×9 k-mesh) to 11 s (440 k-points) on 4 vCPUs, summing to 21 s.", "r²SCAN relaxation, 2 runs (2 atoms, 6×6×6 k-mesh): 3 s (3 steps) and 4 s (2 steps) on 4 vCPUs (Intel Xeon).", "r²SCAN relaxation (110 atoms, 2×2×2 k-mesh, 4 steps): 5.8 min on 16 vCPUs (AMD EPYC).", "r²SCAN single point with band energies, 6 runs (2 atoms): from 1 s (6×6×6 k-mesh, bands at 2 k-points) to 5 s (55 k-points, bands at 1 k-point) on 4 vCPUs, summing to 15 s.", "r²SCAN single point with band energies (110 atoms, 1 k-point, bands at 1 k-point): 38 s on 16 vCPUs (AMD EPYC).", "The learned potential PET-MAD, first guess at the structure, which DFT may not use (2 atoms): 10 s on 4 vCPUs (Intel Xeon).", "The learned potential PET-MAD, relaxations of the shaken end members, with the choice of their supercell (110 atoms): 51 s on 4 vCPUs (Intel Xeon).", "HSE06 single point with band energies, 4 runs (2 atoms, bands at 1 k-point): from 4 s to 12 s (both of those: 6×6×6 k-mesh) on 16 vCPUs (AMD EPYC), summing to 30 s.", "icet and the learned potential PET-MAD, search for a special quasirandom structure, and its relaxation to start DFT from (110 atoms): 31 s on 4 vCPUs (Intel Xeon).", "r²SCAN+SOC single point with band energies, 2 runs (2 atoms, 55 k-points, bands at 1 k-point): 5 to 10 s each on 4 vCPUs.", "r²SCAN+SOC single point with band energies (110 atoms, 1 k-point, bands at 1 k-point): 43 min on 16 vCPUs (AMD EPYC).", "HSE06 single point with unfolded bands (110 atoms, 1 k-point, bands at 1 k-point): 17 min on 32 vCPUs (AMD EPYC).", "Together these used 23 vCPU-hours.", "Its runs, timed or not, include those on its pure end members."]}}